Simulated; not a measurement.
{"what": "The passage of one Ti atom through monolayer h-BN with no defect, at 2% biaxial tension.", "series": ["Metals through monolayer h-BN with no defect, at 2% biaxial tension (the metal changes)", "Ti through monolayer h-BN with no defect, under biaxial tension (the strain changes)"], "method": "Plane-wave PAW DFT in our DFT code, with a smooth cutoff about 510 eV, Gaussian smearing of 0.01 eV, a dipole correction and a search for lower electronic states at each minimum and top. Structures, and every value that names no other method, are from r²SCAN+rVV10 on Γ alone, at its own lattice constant. The values of HSE06+rVV10, rev-vdW-DF2, RPBE are single points at those structures, and not their own minima or saddles. HSE06's rVV10 has our DFT code's own fitted damping. RPBE has no dispersion. The periodic cell is neutral, with one guest, and the sheet free-standing, with no substrate, metal film or field. Energies are static, with no zero-point or thermal terms, and with collinear spin and no spin–orbit coupling.", "search": "The learned potential PET-MAD-S 1.6 proposed the structures: it dropped the atom on up to ten spots of each face (or of one, where they're alike) and put it at 16 random places in the sheet, all within 2.3 Å of the cell's middle, and relaxed 4 ways through, of which 1 had its minima relaxed in DFT. The minima and tops given here were then relaxed in r²SCAN+rVV10, with every atom free and the cell fixed, the tops by a climbing elastic band. The atom was also dropped on any of the usual sites that those lacked in r²SCAN+rVV10 itself. The path is the lowest over all those hops, which may be joined through copies by symmetry. Hops that looked far lower than the highest weren't climbed. No path was tried on which the atom stays behind in place of one of the sheet's, so a lower route may exist.", "lab_check": "The barriers are unchecked, as we found no measured one for a metal's passage through a known opening. Against related measurements, mostly on supported sheets or bulk crystals, r²SCAN+rVV10 missed two of our marks. Taking a top under the free atom's energy plus 0.3 eV as passable, it gave 4 of 5 reported outcomes (3 of them inferred with DFT's help), but not the only one that was blocked, Au at bilayer silica. For K on graphene it gave a binding 46% (0.46 eV) stronger, and a height just over 7% lower, than those on graphite, against marks of 25% and 7%. It met our marks on 6 bond lengths in graphene's holes (1.2% off on average; 4 are EXAFS fits of N-doped carbon powders) and on adatoms' sites and magnetism (5 of 6 right, but not Co's site).", "known_errors": "The search can miss a lower path or minimum. A second one, with other random starts and twice the effort, moved 5 of 58 random cases' barriers by over 0.1 eV: one down by 0.4 eV (53%), and four up by 8 to 14%. Another learned potential led DFT to a barrier over 0.1 eV lower in 2 of 27 (by 4 to 5%), and to such a deeper minimum in 1 of 28 (by 7% of its binding). Cells about twice as large moved 10 barriers by 0.05 eV on average (1.5% of their mean, but 45% of the smallest), and their binding energies by up to 7%, though the cases that depend most on the k-mesh weren't among them. In 4 cases VASP, on the same structures, differed by up to 0.02 eV in the barrier (at most 8%) and up to 0.13 eV in the binding energy (29% of that one).", "definitions": "A minimum counts if the guest has pulled none of the sheet's atoms from its place, or else only where no other was found. A landing is the lowest such one that an atom dropped from that side relaxed into, which can lie within the sheet, or at which the proposed paths stopped at over 0.5 Å from the middle on that side, if the way from there has the same top. A barrier is the path's top over that landing, so it leaves out the energy to get away again afterwards. The binding energy is the free atom's and the empty sheet's, less that of the deepest minimum that counts, which needn't lie on the path. A height is over the sheet's middle plane, as that lies about the atom. The solid metal is hcp Ti.", "empty_sheet": {"cell": "B36N36", "unstrained_lattice_constant_A": 2.499, "faces_are_alike": true, "widest_straight_channel_radius_to_the_nuclei_A": 1.47, "buckling_A": 0.0, "cell_moment_muB": {"r²SCAN+rVV10": 0.0, "HSE06+rVV10": 0.0, "rev-vdW-DF2": 0.0, "RPBE": 0.0}, "highest_filled_and_lowest_empty_level_from_the_upper_vacuum_eV": {"r²SCAN+rVV10": [-6.12, -0.92], "HSE06+rVV10": [-6.66, -1.05]}}, "free_atom_moment_muB": {"r²SCAN+rVV10": 4.0, "HSE06+rVV10": 2.0, "rev-vdW-DF2": 3.47, "RPBE": 3.67}, "outcome": "In r²SCAN+rVV10 the cell's moment is 4 μB at the upper landing and 0 at the top, so the barrier assumes that the spin changes freely on the way.", "energies": {"barrier_from_above_eV": {"r²SCAN+rVV10": 4.9, "HSE06+rVV10": 5.11, "rev-vdW-DF2": 4.58, "RPBE": 4.58}, "binding_energy_eV": {"r²SCAN+rVV10": 0.94, "HSE06+rVV10": 0.79, "rev-vdW-DF2": 1.01, "RPBE": 0.47}, "top_over_the_free_atom_eV": {"r²SCAN+rVV10": 3.97, "HSE06+rVV10": 4.32, "rev-vdW-DF2": 3.57, "RPBE": 4.11}, "deepest_minimum_over_the_solid_metal_eV": {"r²SCAN+rVV10": 3.94}, "top_over_the_solid_metal_eV": {"r²SCAN+rVV10": 8.84}}, "agreement": {"barrier_from_above": "The 4 functionals span 0.53 eV (11% of r²SCAN+rVV10's value), and agree on the sign.", "binding_energy": "The 4 functionals span 0.54 eV (57% of r²SCAN+rVV10's value), and agree on the sign.", "top_over_the_free_atom": "The 4 functionals span 0.75 eV (19% of r²SCAN+rVV10's value), and agree on the sign."}, "rates": {"about": "log₁₀ of the passages a second of an atom at the upper landing, by Arrhenius's law with an assumed, and not calculated, attempt frequency of 10¹³ per second. It leaves out getting away on the far side, and the atom's leaving by easier ways.", "at_100_C": {"r²SCAN+rVV10": -53.2, "HSE06+rVV10": -56.0, "rev-vdW-DF2": -48.9, "RPBE": -48.9, "spread_in_decades": 7.2}, "at_400_C": {"r²SCAN+rVV10": -23.7, "HSE06+rVV10": -25.3, "rev-vdW-DF2": -21.3, "RPBE": -21.3, "spread_in_decades": 4.0}}, "landing_from_above": {"height_A": 2.0, "nearest_neighbours_A": {"N": [2.48, 2.48, 2.48], "B": [2.5, 2.5, 2.5]}, "guest_hirshfeld_moment_muB": 3.19, "guest_bader_charge_e": 0.41, "largest_move_of_a_sheet_atom_A": 0.03, "cell_moment_muB": {"r²SCAN+rVV10": 4.0, "HSE06+rVV10": 4.0, "rev-vdW-DF2": 4.0, "RPBE": 4.0}, "highest_filled_and_lowest_empty_level_from_the_upper_vacuum_eV": {"r²SCAN+rVV10": [-3.29, -1.88], "HSE06+rVV10": [-3.51, -1.77]}}, "top_of_the_path": {"height_A": -0.14, "nearest_neighbours_A": {"N": [1.91, 2.0, 2.26, 2.39], "B": [2.06, 2.26, 2.4, 2.55]}, "guest_hirshfeld_moment_muB": 0.74, "guest_bader_charge_e": 1.56, "sheet_bonds_opened": ["B–N from 1.47 to 3.56 Å", "B–N from 1.47 to 3.01 Å"], "largest_move_of_a_sheet_atom_A": 2.08, "cell_moment_muB": {"r²SCAN+rVV10": 0.0, "HSE06+rVV10": 0.0, "rev-vdW-DF2": 0.0, "RPBE": 0.0}, "highest_filled_and_lowest_empty_level_from_the_upper_vacuum_eV": {"r²SCAN+rVV10": [-4.33, -3.18], "HSE06+rVV10": [-5.09, -2.77]}, "energy_of_bending_the_sheet_alone_eV": 12.54}, "path": {"about": "From above to below, in r²SCAN+rVV10. Energies count from the landing from above, and the images' include the smearing's entropy.", "steps": [{"minimum_eV": 0.0, "height_A": 2.0, "nearest_neighbours_A": {"N": [2.48, 2.48, 2.48], "B": [2.5, 2.5, 2.5]}}, {"hop": "climbed", "top_eV": 4.9, "images_height_A": [2.0, 2.0, 1.38, 0.75, -0.14, -1.31, -2.04, -2.27, -2.0], "images_eV": [0.0, 0.81, 4.0, 4.77, 4.9, 4.06, 0.59, 0.2, 0.0], "images_cell_moment_muB": [4.0, 4.0, 0.0, 0.0, 0.0, 2.0, 4.0, 4.0, 4.0]}, {"minimum_eV": 0.0, "height_A": -2.0, "nearest_neighbours_A": {"N": [2.48, 2.48, 2.48], "B": [2.5, 2.5, 2.5]}}]}, "structures": {"about": "Cartesian positions in Å, from r²SCAN+rVV10, of the guest and of 24 of the sheet's atoms about its way.", "cell": [[15.296, 0.0, 0.0], [-7.648, 13.247, 0.0], [0.0, 0.0, 14.0]], "empty": ["B 0.00 1.47 0.00", "N 1.27 0.74 0.00", "B -1.27 3.68 0.00", "N 0.00 2.94 0.00", "B 2.55 -2.94 0.00", "B 1.27 -0.74 0.00", "N 2.55 -1.47 0.00", "B 2.55 1.47 0.00", "N 3.82 0.74 0.00", "B 1.27 3.68 0.00", "N 2.55 2.94 0.00", "B 3.82 -0.74 0.00", "N -3.82 0.74 0.00", "B -2.55 -2.94 0.00", "N -1.27 -3.68 0.00", "B -3.82 -0.74 0.00", "N -2.55 -1.47 0.00", "B -2.55 1.47 0.00", "N -1.27 0.74 0.00", "N -2.55 2.94 0.00", "B 0.00 -2.94 0.00", "N 1.27 -3.68 0.00", "B -1.27 -0.74 0.00", "N 0.00 -1.47 0.00"], "landing_from_above": ["Ti 0.00 0.00 2.01", "B 0.00 1.50 0.01", "N 1.28 0.74 0.01", "B -1.28 3.69 -0.01", "N 0.00 2.96 -0.02", "B 2.56 -2.95 -0.01", "B 1.29 -0.75 0.01", "N 2.56 -1.48 -0.02", "B 2.56 1.48 0.01", "N 3.83 0.74 0.00", "B 1.28 3.69 -0.01", "N 2.55 2.95 0.00", "B 3.83 -0.74 -0.01", "N -3.83 0.74 0.00", "B -2.56 -2.95 -0.01", "N -1.28 -3.68 0.00", "B -3.83 -0.74 -0.01", "N -2.56 -1.48 -0.02", "B -2.56 1.48 0.01", "N -1.28 0.74 0.01", "N -2.55 2.95 0.00", "B 0.00 -2.96 0.01", "N 1.28 -3.68 0.00", "B -1.30 -0.75 0.01", "N 0.00 -1.47 0.01"], "top_of_the_path": ["Ti 0.28 0.81 0.16", "B 0.56 2.34 1.80", "N 1.57 1.39 1.58", "B -1.28 3.67 0.22", "N 0.06 3.02 0.54", "B 2.56 -3.00 -0.11", "B 1.33 -0.88 -0.38", "N 2.57 -1.54 -0.16", "B 2.66 1.61 0.62", "N 3.81 0.73 0.27", "B 1.35 3.74 0.16", "N 2.62 3.02 0.15", "B 3.81 -0.74 0.07", "N -3.90 0.70 -0.13", "B -2.59 -3.00 -0.18", "N -1.30 -3.71 -0.17", "B -3.89 -0.78 -0.17", "N -2.63 -1.55 -0.25", "B -2.62 1.42 -0.21", "N -1.48 0.63 -0.56", "N -2.54 2.90 0.03", "B -0.03 -2.99 -0.19", "N 1.26 -3.71 -0.14", "B -1.40 -0.80 -0.42", "N -0.03 -1.51 -0.32"]}, "run_times": ["relaxation with r²SCAN+rVV10 in our DFT code (2 atoms): 4 s on 8 vCPUs (AMD EPYC).", "starting structures, relaxed by the learned potential PET-MAD-S 1.6 (72 atoms): 57 s on 4 vCPUs (AMD EPYC).", "r²SCAN+rVV10 relaxations in our DFT code, with searches for lower electronic states, 7 runs (72 to 73 atoms): 24 to 1,219 s each on 16 vCPUs (AMD EPYC, AMD EPYC 9755, Intel Xeon).", "a search for resting places and paths, by the learned potential PET-MAD-S 1.6 (73 atoms): 719 s on 8 vCPUs (AMD EPYC).", "r²SCAN+rVV10 climbing elastic band in our DFT code, with a search for lower electronic states at its top (73 atoms): 1,630 s on 16 vCPUs (AMD EPYC).", "single points in our DFT code, with searches for lower electronic states, by r²SCAN+rVV10, rev-vdW-DF2, RPBE, 4 runs (1 to 73 atoms): 75 to 505 s each on 16 vCPUs (AMD EPYC, Intel Xeon).", "HSE06+rVV10 single point in our DFT code, started from r²SCAN+rVV10's, with searches for lower electronic states, 3 runs (1 to 73 atoms): 19 to 25 s each on one H100.", "single points in our DFT code, with searches for lower electronic states, by r²SCAN+rVV10 (72 atoms): 214 s on 16 vCPUs (Intel Xeon).", "r²SCAN+rVV10 single points of the free atom in our DFT code, from 2 starts of its spin, with searches for lower electronic states (1 atoms): 123 s on 8 vCPUs (AMD EPYC).", "rev-vdW-DF2 single points of the free atom in our DFT code, from 2 starts of its spin, with searches for lower electronic states (1 atoms): 105 s on 8 vCPUs (Intel Xeon).", "RPBE single points of the free atom in our DFT code, from 2 starts of its spin, with searches for lower electronic states (1 atoms): 50 s on 8 vCPUs (AMD EPYC).", "HSE06+rVV10 single points of the free atom in our DFT code, from 2 starts of its spin, with searches for lower electronic states (1 atoms): 210 s on 8 vCPUs (AMD EPYC).", "HSE06+rVV10 single point in our DFT code, started from r²SCAN+rVV10's, with searches for lower electronic states (72 atoms): 16 s on one H200.", "r²SCAN+rVV10 relaxation of the solid metal in our DFT code (2 atoms): 12 s on 8 vCPUs (AMD EPYC)."]}